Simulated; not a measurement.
{"formula": "CsEuS2", "space_group": "R-3m", "property": "optical response and colour of a metal", "method": {"name": "r²SCAN+rVV10", "program": "dft", "known_error": "In our tests on 21 metals, its reflectance near 633 nm missed the measured one by 4 percentage points in the median, but by 19 to 28 in copper, TiN and AuAl₂, and in an earlier test by 38 in VN."}, "notes": ["The spectrum is that of independent particles, without local fields or spin–orbit coupling. The free electrons' damping isn't calculated, but taken as 0.1 eV. The transitions between bands are smeared by 0.1 eV, and their lifetimes, which would smooth peaks and dips, are left out.", "A reflectance is a flat surface's at normal incidence, and the colour is that of its mirror reflection in daylight. They and ε are means over polarisations. The film is free-standing and has that mean ε, and the sunlight is AM1.5G. The sphere is far smaller than the wavelength, and a value for a range is a mean over photon energy. The dip is the lowest clear local minimum from 390 to 750 nm, and its place is only rough.", "These are the figures of the magnetic order that is given, and can change much with that order. The plasma energy and colour can be far off if the moments are false. r²SCAN+rVV10 misplaces the f levels of Eu, so the transitions from or to them are unreliable.", "The lowest plasmon is taken as the first energy at which ε₁ rises through zero with an ε₂ under 2, or under 5 if that zero is sharp. The strongest peak of energy loss can lie far higher. Over 8 eV ε₁ often grazes zero, so the plasmon can be many eV wide, and another zero could have counted. Its energy hasn't been tested against measurement.", "The remaining notes are on the crystal's structure and ground state.", "r²SCAN can make the volume of a compound of divalent Eu 5% too small. It also binds trivalent Eu too weakly, by about 0.6 eV for each Eu atom beyond its usual error, in our test against measurement."], "caution": "The crystal's structure or ground state is in some doubt; see the notes after the results.", "structure": {"cell": {"a": 4.202, "c": 23.8}, "sites": [["Cs", "3a", 0, 0, 0], ["Eu", "3b", 0, 0, 0.5], ["S", "6c", 0, 0, 0.2277]], "relaxed_in": "r²SCAN+rVV10", "starting_structure": "a calculated one from the Materials Project"}, "values": {"unscreened_plasma_energy_of_free_electrons_eV": 1.16, "least_unscreened_plasma_energy_over_polarisations_eV": 0.36, "polarisation_of_plasmon_and_onset": "across c", "lowest_plasmon_eV": 18.41, "interband_onset_eV": null, "reflectance_percent": {"450 nm": 16, "550 nm": 13, "633 nm": 13, "650 nm": 13}, "permittivity_at_633_nm": {"ε1": 4.0, "ε2": 1.7}, "dip_in_reflectance": {"wavelength_nm": 600, "reflectance_percent": 12}, "interband_ε2": {"0.5 eV": 2.5, "0.75 eV": 2.6, "1 eV": 2.4, "1.25 eV": 1.9, "1.5 eV": 1.7, "2 eV": 1.6, "3 eV": 0.88, "5 eV": 3.3}, "colour_CIELAB": {"L*": 43, "a*": 0, "b*": -6, "C*": 6}, "sunlight_absorbed_by_an_opaque_piece_percent": 84, "daylight_through_a_10_nm_film_percent": 85, "width_of_hyperbolic_range_eV": 0.12, "absorption_of_a_small_sphere_in_water_um2_per_um3": {"400 to 700 nm": 5.5, "700 to 1350 nm": 5.2}, "mean_interband_ε2_from_800_to_2500_nm": 2.4}, "ground_state": {"method": "r²SCAN+rVV10", "program": "dft", "energy_above_hull_meV_per_atom": 30, "magnetic_order": "ferromagnetic", "kind_of_order_is_decided_in_this_method": false}, "notes_on_the_results": {"notes": ["The free electrons' plasma energy is 1.16 eV (1.4 across c and 0.4 along c). The plasmon is given for light polarised across c, where the crystal conducts best. That polarisation's ε₁ first rises through zero at 0.49 eV, but with an ε₂ of 4.3 that is too damped to count as a plasmon. With such a loss a zero counts only if its width is under a fifth of its energy, and this one's width is 0.22 eV, which depends on the assumed damping. The lowest zero that is sharp, or has little loss, is the plasmon at 18.41 eV.", "Up to 8 eV, the mean ε₂ of the transitions between bands has local peaks of 3.7 at 0.6 eV, 2.3 at 2.6 eV and 6.9 at 7.2 eV. For light polarised across c, the ε₂ of the transitions between bands is already over 1 at 0.3 eV, the lowest energy that is looked at, so no onset is given. But it falls under 1 higher up. Counting only energies below 5 eV, it stays there longest from 2.36 eV, and that stretch ends at 3.05 eV. A clear window, in which it stays under 1 just above the plasmon, is looked for only where the plasmon lies under 5 eV.", "At 633 nm, depending on the polarisation, it reflects 11% across c and 17% along c, a contrast of 6 points.", "Between 0.5 and 5 eV, a small sphere of it in water absorbs with its most prominent peak at 2.76 eV, where its cross-section for each volume is 9.9 μm² per μm³ and ε is 1.9 + 3.8i for the polarisation that absorbs most. By 5 eV that cross-section has risen further, to 18. The sphere's plasmon needs ε₁ near −3.5 and a small ε₂.", "From 0.3 eV, the lowest energy that is looked at, to 0.42 eV the crystal is hyperbolic: ε₁ is negative for one polarisation and positive for another, and in both larger in size than ε₂. The loss matters least at 0.36 eV, where ε is −9.8 + 6.2i across c and 6.0 + 0.55i along c. Its upper end is set by the negative ε₁, and just beyond it ε is −3.3 + 4.0i across c.", "The remaining notes are on the crystal's structure and ground state.", "Its Eu has a moment of about 6 μB, which marks it as trivalent, or nearly so. The real trivalent ion has no moment in its ground state, since its orbital moment, which is left out here, cancels its spin. r²SCAN+rVV10 also puts its one empty majority-spin 4f level at or just above the Fermi level, which closes any real gap or makes it far too narrow.", "The magnetic order is undecided, since the lowest states are too close to rank with confidence.", "r²SCAN puts europium's filled 4f states too high, which often closes a gap, and then makes its magnetic order unreliable. In that functional the crystal's electrons nearly fill whole bands, so the real one may well be a semiconductor.", "r²SCAN+rVV10 can choose the wrong magnetic order in a metal."]}, "run_times": {"this_property": ["r²SCAN+rVV10 single point with independent-particle optics (4 atoms, 2,048 k-points, 46 empty bands, spin-polarised): 4.9 min on 16 vCPUs (AMD EPYC)."]}}